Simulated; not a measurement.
{"formula": "Y2AlSi2", "space_group": "Immm", "property": "phonon-limited electrical resistivity", "method": {"name": "Harmonic phonons and their coupling to the electrons by linear response in r²SCAN, without spin–orbit coupling, and then the Boltzmann equation, whose result our own script scales to the converged plasma energy", "program": "dft", "known_error": "In our tests it gave 0.35 to 1.6 times the measured resistivities of 37 compounds, and typically 0.85 times."}, "notes": ["The mesh of phonons stands for a supercell 12 Å wide. The electrons' smearing of 0.4 eV, with which the phonons were calculated, can hide a weak charge-density wave. For the sums over the Fermi surface, the phonons and their coupling were interpolated onto a much denser mesh.", "The resistivity that is given without an axis is the inverse of the conductivity's mean over directions, the mean free path is a mean too, and the plasma energy a root mean square.", "In our tests on 20 superconductors, λ in r²SCAN was typically 1.5 times the value inferred from experiment."], "caution": "Some of these results are doubtful; see the notes after them.", "structure": {"cell": {"a": 4.076, "b": 5.706, "c": 8.755}, "sites": [["Y", "4i", 0, 0, 0.2894], ["Al", "2b", 0, 0.5, 0.5], ["Si", "4g", 0, 0.2898, 0]], "relaxed_in": "r²SCAN", "starting_structure": "a measured one from the Crystallography Open Database"}, "values": {"resistivity_300K_microohm_cm": 26, "resistivity_by_axis_300K_microohm_cm": {"a": 31, "b": 17, "c": 41}, "resistivity_rise_300K_percent_per_K": 0.39, "resistivity_77K_microohm_cm": 2.7, "resistivity_of_8nm_wire_along_best_of_three_axes_300K_microohm_cm": 27, "current_weighted_mean_free_path_300K_nm": 7.7, "drude_lifetime_300K_fs": 12, "electronic_thermal_conductivity_by_wiedemann_franz_300K_W_per_m_K": 28, "plasma_energy_eV": 4.0, "plasma_energy_by_axis_eV": {"a": 3.6, "b": 5.1, "c": 3.1}, "root_mean_square_fermi_speed_1e6_m_per_s": 0.51, "states_of_both_spins_at_fermi_level_per_eV_per_atom": 0.48, "electron_phonon_coupling_lambda": 0.39, "transport_electron_phonon_coupling": 0.39, "phonon_energy_below_which_half_of_the_transport_coupling_lies_meV": 23, "phonon_energy_below_which_half_of_the_resistivity_at_77K_lies_meV": 19}, "ground_state": {"method": "r²SCAN", "program": "dft", "energy_above_hull_meV_per_atom": 0, "magnetic_order": "none"}, "notes_on_the_results": {"notes": ["In μΩ cm, the resistivity is 1207 times the transport coupling, λ_tr, over the square of the plasma energy in eV, times 0.91 for how fully 300 K excites the phonons, and times 0.96 for the rest: the current favours the states that scatter least, and the bands change within kT of the Fermi level. The rise with temperature and the value at 77 K are by Ziman's formula, which at 77 K lay 10 to 80% above the full Boltzmann equation in our tests.", "The wire is a square one along b, the best of three directions at right angles, whose walls scatter every electron diffusely. Wires in other directions may differ: in our two tests on cubic metals, they gave up to 7% more in NiAl, and about twice as much in ReO₃.", "The mean free path isn't scaled to the converged plasma energy, and its convergence with the mesh for the Fermi surface wasn't checked. With an eighth of the points on the mesh for the Fermi surface, the resistivity comes out 3% lower, and changes by up to 4% along single directions, and the wire's differs by 6%. The full mesh's density of states is within 3% of the converged one. The phonons' own mesh wasn't refined. At q = (0, 0.5, 0.5) and q = (0.5, 0, 0.5) in the reciprocal axes of the cell that is given, where a distortion would double the primitive cell, the phonons are merely interpolated, so an instability there could be missed."]}, "run_times": {"this_property": ["r²SCAN single point, 2 runs (5 atoms): 5 s (96 k-points) and 13 s (864 k-points) on 4 vCPUs (AMD EPYC).", "r²SCAN relaxation (5 atoms, 576 k-points, 5 steps): 8 s on 16 vCPUs (AMD EPYC).", "r²SCAN DFPT electron–phonon coupling with its ground state, Boltzmann resistivity and Eliashberg equations (5 atoms, 432 k-points, 16-point q-mesh, 8,192-point fine k- and q-mesh): 42 min on 16 vCPUs (AMD EPYC).", "Together these used 11 vCPU-hours."]}}